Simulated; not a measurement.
{"formula": "ScAl7N8", "space_group": "Cm", "property": "a dopant's or impurity's charge states, levels and formation energy", "of": {"defect": "B on Al's site", "site": ["Al", "4b", 0.2545, 0.253, 0.5017]}, "series": ["Guests on Al's site in ScAl7N8 (Cm)", "B on Al's site in different crystals"], "results": {"r²SCAN": {"method": {"name": "r²SCAN supercell at one k-point, searched from several starting structures in PBEsol, corrected for its size, and set against HSE06's band edges, with the energies of the states that are stable or nearly so from a larger supercell of 128 atoms", "program": "VASP 6.6.1 for the supercells and the alignment of the band edges, and our DFT code for the host's permittivities, gap in HSE06 and competing phases, with our own scripts for the search, the relaxations and the size correction", "known_error": "As it's run here, against 16 measured levels of s and p elements on a site (12 in Si or Ge), this method was 0.09 eV off on average, or 7% of the gap (34% at worst), where guessing mid-gap is 31% off. That passed our mark. It gave no value for 2 more. The tests of the method as it's run here weren't blind: the calculation, and our rules for which values count, were refined after results on those cases had been seen, though nothing was fitted to them. Formation energies were checked only for 8 interstitial 3d metals in Si, and were 0.43 eV (16%) from measured ones on average, and mostly too low.", "formation_energies": "They are VASP's, all shifted by under 0.01 eV, which is our DFT code's difference from it on single points at a charge of 0, each with its own elements. That is because VASP's PAW files here are lighter."}, "values": {"host_band_gap_in_HSE06_eV": 5.35, "stable_charges": [0, -1], "further_charges_may_be_stable": true, "transition_levels": [{"charges": "0/-1", "above_valence_band_eV": 5.28, "below_conduction_band_eV": 0.06}], "formation_energy_with_fermi_level_at_valence_band_top_eV": {"0": 2.12, "-1": 7.4, "-2": 13.3}, "formation_energy_with_fermi_level_in_mid_gap_eV": 2.12, "growth_for_these_energies": {"favours_the_defect": "most", "chemical_potentials_from_elements_at_0_K_eV": {"B": -1.72, "Al": -2.23}, "in_equilibrium_with": ["the phases into which the crystal would decompose, in its place", "solid BN from the Materials Project", "solid AlN from the Materials Project"]}, "unpaired_electrons": {"0": 0, "-1": 1}}, "bader_charges": {"method": "Bader's partition of r²SCAN's density in our DFT code, on VASP's structures and spins, in units of e. They are usually much smaller than formal charges.", "by_the_cell's_charge": {"+2": {"guest": 2.2, "atom_that_it_replaces": 2.5, "nearest_neighbours": [{"element": "N", "count": 4, "mean_charge": -2.0, "in_the_perfect_crystal": -2.42}]}, "+1": {"guest": 2.26, "atom_that_it_replaces": 2.5, "nearest_neighbours": [{"element": "N", "count": 3, "mean_charge": -2.34, "in_the_perfect_crystal": -2.39}]}, "0": {"guest": 2.2, "atom_that_it_replaces": 2.5, "nearest_neighbours": [{"element": "N", "count": 4, "mean_charge": -2.33, "in_the_perfect_crystal": -2.42}]}, "−1": {"guest": 1.83, "atom_that_it_replaces": 2.5, "nearest_neighbours": [{"element": "N", "count": 3, "mean_charge": -2.38, "in_the_perfect_crystal": -2.39}]}}}, "second_code": {"method": "Our DFT code repeated the stable states in r²SCAN as single points on VASP's structures and spins, with its own PAW files and its own energies of the elements. It then searched each for a lower electronic state, with the spin free and the atoms held. The structures, the band edges, any change in a larger supercell and any hydrogen-like estimate are taken from the first calculation, so those aren't checked.", "levels_above_valence_band": {"(0/−1)": {"VASP_eV": 5.28, "dft_eV": 5.28, "difference_as_percent_of_the_gap": 0.0}}, "formation_energy_from_the_elements_in_mid_gap": {"VASP_eV": 2.62, "dft_eV": 2.63, "difference_as_percent": 0.2}, "search_by_charge": {"+2": "It found no state more than 0.05 eV lower.", "+1": "It found no state more than 0.05 eV lower.", "0": "It found no state more than 0.05 eV lower.", "−1": "It found no state more than 0.05 eV lower."}}, "g0w0": {"method": "Our DFT code ran G₀W₀ from r²SCAN, without spin–orbit coupling, on the host's own cell, with a k-mesh of 3×3×3, and on the defect's closed shells, with the supercell's 64 sites and one k-point. A closed shell's quasiparticle gives the level with the atoms held, and our own code corrects that for the cell's size, taking its charge as a point. VASP's energy of the relaxation that follows is added where an electron leaves, and subtracted where one arrives. A level that takes several electrons at once is the mean of its steps. These levels weren't converged in the cell's size or checked against measurements, and a d or f level can depend strongly on the functional from which G₀W₀ starts.", "host's_gap_eV": 5.98, "levels": {"(0/−1)": {"r²SCAN's_level_as_percent_of_HSE06's_gap": 99, "doubt": "Our DFT code warned of this quasiparticle, or it mixes several of r²SCAN's orbitals.", "G₀W₀'s_level_above_its_valence_band_eV": 5.81, "as_percent_of_its_gap": 97, "steps": [{"from_charge": 0, "to_charge": -1, "G₀W₀'s_level_with_the_atoms_held_eV": 6.6, "r²SCAN's_relaxation_energy_eV": 0.79, "change_in_a_larger_supercell_eV": 0.01}]}}}}, "HSE06": {"method": {"name": "HSE06 supercell at one k-point, with the atoms relaxed from where r²SCAN left them after a search in PBEsol, and corrected for its size, with r²SCAN's changes of energy in a larger supercell of 128 atoms", "program": "Our DFT code, after the semilocal runs in VASP 6.6.1, with our own scripts for the search, the relaxations and the size correction", "known_error": "As it's run here, against 18 measured levels of s and p elements on a site (13 in Si or Ge), this method was 0.08 eV off on average, or 9% of the gap (36% at worst), and mostly too high, where guessing mid-gap is 32% off. That passed our mark. The tests of the method as it's run here weren't blind: the calculation, and our rules for which values count, were refined after results on those cases had been seen, though nothing was fitted to them."}, "values": {"host_band_gap_eV": 5.35, "stable_charges": null, "transition_levels": [{"charges": "+2/+1", "above_valence_band_eV": null, "below_conduction_band_eV": null}, {"charges": "+1/0", "above_valence_band_eV": null, "below_conduction_band_eV": null}, {"charges": "0/-1", "above_valence_band_eV": 5.34, "below_conduction_band_eV": 0.01}]}}, "DD-RSH-CAM": {"method": {"name": "DD-RSH-CAM supercell at one k-point, with the atoms relaxed from where r²SCAN left them after a search in PBEsol, and corrected for its size, with r²SCAN's changes of energy in a larger supercell of 128 atoms", "program": "Our DFT code, after the semilocal runs in VASP 6.6.1, with our own scripts for the search, the relaxations and the size correction", "known_error": "As it's run here, against 16 measured levels of s and p elements on a site (13 in Si or Ge), this method was 0.10 eV off on average, or 10% of the gap (42% at worst), and mostly too high, where guessing mid-gap is 31% off. That passed our mark. It gave no value for 2 more. The tests of the method as it's run here weren't blind: the calculation, and our rules for which values count, were refined after results on those cases had been seen, though nothing was fitted to them."}, "values": {"host_band_gap_eV": 6.0, "stable_charges": null, "transition_levels": [{"charges": "+2/+1", "above_valence_band_eV": null, "below_conduction_band_eV": null}, {"charges": "+1/0", "above_valence_band_eV": null, "below_conduction_band_eV": null}, {"charges": "0/-1", "above_valence_band_eV": 5.84, "below_conduction_band_eV": 0.16}]}}}, "agreement": "This defect has no settled list of stable charges in HSE06 or DD-RSH-CAM, so the functionals aren't compared on those, or on whether it has donor or acceptor levels. The one level that can be compared is (0/−1): r²SCAN, HSE06 and DD-RSH-CAM put it 99%, 100% and 97% of the way up their gaps, and differ by 3% of the gap. Levels that aren't settled in HSE06 and DD-RSH-CAM are left out of this comparison, and may differ more. These results aren't independent: the hybrids start from r²SCAN's structures and spins, or from each other's, and try no other charge, and r²SCAN takes HSE06's band edges.", "formation_energy_from_the_elements_in_mid_gap": {"about": "The guest comes from its element at 0 K, and any atom that it replaces returns to its own, so no compound limits their chemical potentials. The Fermi level is in the middle of HSE06's gap, and each method has its own lowest charge there. The elements have r²SCAN's structures and magnetic orders in each method, but for weak moments and moves worth under 0.05 eV, and any change that r²SCAN found in a larger supercell is added in each. Unless it's noted otherwise, the r²SCAN and rev-vdW-DF2 values are VASP's, shifted by our DFT code's difference from it on single points in r²SCAN. The HSE06 value comes from the same code and supercells as its levels, with no dispersion forces. The rev-vdW-DF2 value comes from single points in VASP on r²SCAN's structures and spins, at each charge within 0.5 eV of the lowest in r²SCAN. HSE06's and rev-vdW-DF2's formation energies haven't been checked against measurements.", "r²SCAN": {"program": "VASP, shifted towards our DFT code", "charge": 0, "energy_eV": 2.63}, "HSE06": {"program": "our DFT code", "charge": 0, "energy_eV": 2.52, "by_charge_with_fermi_level_at_valence_band_top_eV": {"0": 2.52, "−1": 7.86}}, "rev-vdW-DF2": {"program": "VASP, shifted towards our DFT code", "charge": 0, "energy_eV": 2.19}, "agreement": {"on_the_sign": "they agree", "spread_eV": 0.44, "spread_as_percent_of_the_mean_size": 18}}, "explaining_quantities": {"about": "These are for the first supercell, and the charges that came out stable, except those whose energy is only an estimate. Each functional relaxes from the last one's structure, and stops once it's predicted to gain under 8 meV more (16 in r²SCAN, after its first step), so distances may be a few hundredths of an Å off its own minimum, or still the last one's. One k-point can split bonds that should be equal, by as much as 6% for a soft centre in a narrow gap, and so a splitting of that size doesn't show a real distortion. A guest's move off its site may be false too. Orbitals are Kohn–Sham ones at the supercell's one k-point, which misses the band edges, and count from that functional's own valence-band top with no correction for the cell's charge, so they aren't transition levels. The nearest atoms needn't all be bonded.", "host_band_edges_on_r²SCAN's_structure_with_the_mean_potentials_aligned": {"r²SCAN": {"valence_band_top_eV": 0.0, "conduction_band_bottom_eV": 4.67}, "HSE06": {"valence_band_top_eV": -0.62, "conduction_band_bottom_eV": 4.72}}, "host_static_permittivity_in_r²SCAN_principal_values": [8.4, 8.5, 10.1], "r²SCAN": {"moments_and_shares": "within VASP's atomic spheres", "nearest_atoms_of_the_replaced_atom_Å": {"N": [1.87, 1.87, 1.91, 1.92]}, "by_charge": {"+2": {"is_settled": false, "nearest_atoms_Å": {"N": [1.57, 1.58, 1.61, 1.64]}, "guest_off_its_site_Å": 0.29, "largest_move_of_a_host_atom_Å": 0.7, "the_cell's_moment_μB": 0, "highest_filled_orbital": {"eV": 0.01, "percent_on_the_guest": 0}, "lowest_empty_orbital": {"eV": 3.3, "percent_on_the_guest": 1}}, "+1": {"is_settled": false, "nearest_atoms_Å": {"N": [1.5, 1.51, 1.58, 2.66]}, "guest_off_its_site_Å": 0.51, "largest_move_of_a_host_atom_Å": 0.29, "the_cell's_moment_μB": 1, "moment_on_the_guest_μB": -0.01, "highest_filled_orbital": {"eV": 0.02, "percent_on_the_guest": 0}, "lowest_empty_orbital": {"eV": 1.48, "percent_on_the_guest": 0}}, "0": {"no_atom_moved_in_this_functional": true, "nearest_atoms_Å": {"N": [1.62, 1.62, 1.67, 1.75]}, "guest_off_its_site_Å": 0.05, "largest_move_of_a_host_atom_Å": 0.23, "the_cell's_moment_μB": 0, "highest_filled_orbital": {"eV": 0.29, "percent_on_the_guest": 1}, "lowest_empty_orbital": {"eV": 5.11, "percent_on_the_guest": 4}}, "-1": {"nearest_atoms_Å": {"N": [1.53, 1.53, 1.62], "Al": [2.5]}, "guest_off_its_site_Å": 0.76, "largest_move_of_a_host_atom_Å": 0.3, "the_cell's_moment_μB": 1, "moment_on_the_guest_μB": 0.24, "highest_filled_orbital": {"eV": 3.86, "percent_on_the_guest": 35}, "lowest_empty_orbital": {"eV": 4.99, "percent_on_the_guest": 13}}}}, "HSE06": {"moments_and_shares": "Hirshfeld's and Voronoi's, in our DFT code", "nearest_atoms_of_the_replaced_atom_Å": {"N": [1.87, 1.87, 1.91, 1.92]}, "by_charge": {"+2": {"is_settled": false, "nearest_atoms_Å": {"N": [1.57, 1.58, 1.6, 1.64]}, "guest_off_its_site_Å": 0.28, "largest_move_of_a_host_atom_Å": 0.7, "the_cell's_moment_μB": 0, "highest_filled_orbital": {"eV": -0.02, "percent_on_the_guest": 0}, "lowest_empty_orbital": {"eV": 4.21, "percent_on_the_guest": 1}}, "+1": {"is_settled": false, "nearest_atoms_Å": {"N": [1.5, 1.51, 1.58, 2.66]}, "guest_off_its_site_Å": 0.52, "largest_move_of_a_host_atom_Å": 0.29, "the_cell's_moment_μB": 1, "moment_on_the_guest_μB": 0.01, "highest_filled_orbital": {"eV": -0.06, "percent_on_the_guest": 0}, "lowest_empty_orbital": {"eV": 2.31, "percent_on_the_guest": 2}}, "0": {"is_settled": false, "no_atom_moved_in_this_functional": true, "nearest_atoms_Å": {"N": [1.62, 1.63, 1.67, 1.75]}, "guest_off_its_site_Å": 0.05, "largest_move_of_a_host_atom_Å": 0.23, "the_cell's_moment_μB": 0, "highest_filled_orbital": {"eV": 0.19, "percent_on_the_guest": 1}, "lowest_empty_orbital": {"eV": 5.97, "percent_on_the_guest": 3}}, "-1": {"is_settled": false, "nearest_atoms_Å": {"N": [1.53, 1.53, 1.62], "Al": [2.49]}, "guest_off_its_site_Å": 0.75, "largest_move_of_a_host_atom_Å": 0.3, "the_cell's_moment_μB": 1, "moment_on_the_guest_μB": 0.29, "highest_filled_orbital": {"eV": 4.24, "percent_on_the_guest": 32}, "lowest_empty_orbital": {"eV": 5.81, "percent_on_the_guest": 16}}}}, "DD-RSH-CAM": {"moments_and_shares": "Hirshfeld's and Voronoi's, in our DFT code", "nearest_atoms_of_the_replaced_atom_Å": {"N": [1.87, 1.87, 1.91, 1.92]}, "by_charge": {"+2": {"is_settled": false, "nearest_atoms_Å": {"N": [1.57, 1.58, 1.6, 1.63]}, "guest_off_its_site_Å": 0.29, "largest_move_of_a_host_atom_Å": 0.7, "the_cell's_moment_μB": 0, "highest_filled_orbital": {"eV": -0.04, "percent_on_the_guest": 0}, "lowest_empty_orbital": {"eV": 5.06, "percent_on_the_guest": 0}}, "+1": {"is_settled": false, "nearest_atoms_Å": {"N": [1.5, 1.5, 1.58, 2.65]}, "guest_off_its_site_Å": 0.53, "largest_move_of_a_host_atom_Å": 0.3, "the_cell's_moment_μB": 1, "moment_on_the_guest_μB": 0.01, "highest_filled_orbital": {"eV": -0.08, "percent_on_the_guest": 0}, "lowest_empty_orbital": {"eV": 3.55, "percent_on_the_guest": 3}}, "0": {"is_settled": false, "nearest_atoms_Å": {"N": [1.62, 1.63, 1.67, 1.76]}, "guest_off_its_site_Å": 0.05, "largest_move_of_a_host_atom_Å": 0.23, "the_cell's_moment_μB": 0, "highest_filled_orbital": {"eV": 0.15, "percent_on_the_guest": 1}, "lowest_empty_orbital": {"eV": 6.85, "percent_on_the_guest": 2}}, "-1": {"is_settled": false, "nearest_atoms_Å": {"N": [1.53, 1.53, 1.63], "Al": [2.49]}, "guest_off_its_site_Å": 0.76, "largest_move_of_a_host_atom_Å": 0.32, "the_cell's_moment_μB": 1, "moment_on_the_guest_μB": 0.29, "highest_filled_orbital": {"eV": 4.46, "percent_on_the_guest": 33}, "lowest_empty_orbital": {"eV": 6.77, "percent_on_the_guest": 16}}}}}, "structure": {"host": {"relaxed_in": "r²SCAN", "relaxed_by": "our DFT code", "cell": {"a": 10.037, "b": 6.322, "c": 7.426, "beta": 132.42}, "sites": [["Sc", "2a", 0, 0, 0], ["Al", "2a", 0.0914, 0, 0.6677], ["Al", "2a", 0.5068, 0, 0.0055], ["Al", "2a", 0.5827, 0, 0.6645], ["Al", "4b", 0.2545, 0.253, 0.5017], ["Al", "4b", 0.3413, 0.2476, 0.1728], ["N", "2a", 0.2063, 0, 1.0004], ["N", "2a", 0.2828, 0, 0.6684], ["N", "2a", 0.7005, 0, 0.0034], ["N", "2a", 0.7621, 0, 0.6476], ["N", "4b", 0.0329, 0.2643, 0.1804], ["N", "4b", 0.4455, 0.2523, 0.5034]], "starting_structure": "an ordered model of a disordered alloy, made by putting other elements into a structure from the Materials Project or the Crystallography Open Database and relaxing it with the learned potential PET-OMat"}, "defect_in_r²SCAN": {"supercell_vectors_Å": [[-5.012, 6.322, 5.48], [5.012, 6.322, -5.48], [-5.026, 6.322, -5.484]], "the_16_nearest_atoms_from_the_guest_by_charge_Å": {"+2, not settled": [["N", 1.56, 0.14, -0.07], ["N", -0.63, -1.26, 0.72], ["N", -0.81, 0.61, -1.25], ["N", -0.83, 1.41, 0.11], ["Al", 2.26, -1.44, 0.8], ["Al", 2.3, 0.16, -1.89], ["Al", -0.14, -1.36, 2.66], ["Sc", -0.29, 1.72, 2.44], ["Al", -0.15, -2.99, -0.13], ["Sc", -0.31, -1.24, -2.72], ["Al", 2.33, 1.75, 0.8], ["Al", -2.62, -1.38, 0.78], ["Al", -2.79, 0.24, -1.81], ["Al", -0.13, 1.9, -2.79], ["Al", -0.14, 3.37, -0.22], ["Al", -2.84, 1.71, 0.7]], "+1, not settled": [["N", -0.1, 0.03, -1.5], ["N", -0.14, 1.32, 0.71], ["N", -0.04, -1.37, 0.79], ["N", -2.65, -0.06, 0.03], ["Al", -2.04, -0.04, -1.76], ["N", 2.71, -0.03, 0.03], ["Al", -2.01, -1.6, 0.91], ["Al", -2.09, 1.51, 0.9], ["Al", 0.5, 1.53, -2.63], ["Al", 0.5, 3.04, 0.01], ["Sc", 0.46, 1.51, 2.7], ["Sc", 0.45, -1.6, -2.68], ["Al", 0.51, -1.56, 2.75], ["Al", 0.5, -3.16, -0.01], ["N", -0.12, 3.03, -1.73], ["Al", 3.05, -0.06, -1.84]], "0": [["N", -0.56, 0.03, -1.52], ["N", -0.59, 1.33, 0.72], ["N", 1.67, -0.03, 0.03], ["N", -0.51, -1.45, 0.82], ["Al", 2.43, -0.07, -1.76], ["Al", 2.38, -1.61, 0.9], ["Al", -2.47, -0.04, -1.72], ["Al", -0.02, 1.51, -2.63], ["Al", -0.01, 3.03, 0.01], ["Al", 2.46, 1.51, 0.92], ["Al", -2.52, 1.48, 0.88], ["Al", -2.45, -1.59, 0.91], ["Sc", -0.07, 1.49, 2.72], ["Sc", -0.08, -1.62, -2.68], ["Al", -0.02, -1.59, 2.74], ["N", -3.18, -0.07, 0.03]], "-1": [["N", -0.75, -0.47, -1.25], ["N", -0.77, 0.84, 1.03], ["N", 1.51, -0.53, 0.3], ["Al", -0.16, 2.47, 0.3], ["Al", -0.17, 0.98, -2.31], ["Al", 2.29, -0.63, -1.46], ["Al", 2.31, 0.95, 1.26], ["N", -0.8, -2.49, 1.42], ["N", -0.85, 2.49, -1.43], ["Al", -2.66, -0.62, -1.38], ["Al", -2.69, 0.88, 1.22], ["N", 1.73, 2.54, 0.38], ["N", 1.78, 0.96, -2.39], ["Sc", -0.26, 0.87, 3.02], ["Sc", -0.26, -2.19, -2.27], ["Al", 2.11, -2.19, 1.22]]}}}, "notes": {"on all the methods": ["Charges from +2 to −2 were calculated, in a supercell of 64 atoms whose images lie 9.8 Å apart. There, at one mean-value k-point, away from Γ, VASP relaxed 176 defect structures with PBEsol, and then, with r²SCAN, the best at each charge that the defect held. A relaxation stops, often at its first step in the second functional, once it is predicted to gain under 4 meV more in the first or 8 meV in the second (16 after its first step), and that gain is counted. One that runs out of steps may have up to 50 meV left. The size correction (after Kumagai and Oba) uses a static permittivity of 8.4 to 10.1 by axis. Of the structures in PBEsol, 52 began from random distortions on the reported site, at charges of +2, +1, 0, −1 and −2, and five of these came to no usable end. Where PBEsol left other forms near the best there, the lowest few were relaxed in r²SCAN too. Last, ten in PBEsol began from the best structure of a nearby charge. That stage, with its finds carried to nearby charges, lowered the first supercell's own state by 0.15 eV at +1. Each of three sites of Al had its own search through the charges. The numbers here are for the site Al4, on which the defect costs least in r²SCAN, to within 0.1 eV, in mid-gap. Of the five sites that Al has, only three were calculated.", "The levels on the other sites are only for information, and are from r²SCAN's energies in the first supercell, counted from HSE06's valence-band top. On Al2 it costs 0.05 eV more in mid-gap, and has (+1/0) at 1.30 eV; (0/−1) at 5.25 eV. On Al1 it costs 0.41 eV more in mid-gap, and has (+3/+1) unsettled at 0.15 eV; (+1/0) at 0.68 eV.", "An electron that might trap itself beside it wasn't sought.", "This B has no valence electron left to give once the defect's charge is 0, so at +2 the further holes are on the host's atoms.", "Only the nearest neighbours are listed, so longer bonds may be left out.", "An element's sites are numbered in the order in which the structure lists them.", "Every value leaves out spin–orbit coupling, which in r²SCAN hardly changes the host's gap.", "The host was relaxed with its symmetry kept. On a coarser k-mesh that both codes took, VASP's gap with the supercell's PAW files differs from our DFT code's in HSE06 by −0.011 eV (−0.2%), and in DD-RSH-CAM by −0.051 eV (−0.8%). The conduction-band bottom is set by our DFT code's gap, so depths below it from VASP's cells would change by as much against VASP's own.", "DD-RSH-CAM's share of exact exchange comes from the electronic permittivity in r²SCAN, and wasn't made self-consistent. Fitted to the screening in the random-phase approximation on r²SCAN's bands, its inverse range is 1.42 Å⁻¹.", "The search can still miss a lower structure. In 91 settled defects of a random sample, twelve further random starting structures at each charge that they held lowered the least energy at some Fermi level by over 0.1 eV in 11, in r²SCAN's first supercell. The median of those falls was 0.4 eV (17% of the gap), and the largest 1.9 eV. Counting unstable charges too, 27 of 424 states fell by over 0.1 eV. This record's values include no such further random structures.", "At a charge of +1, the stage with random starts replaced the search's earlier state, for a gain of under 0.5 eV. That earlier state didn't go on to any larger supercell or hybrid, where it could be the lower. ", "To scale any error here, 0.1 eV is 1.9% of this crystal's gap in HSE06. The tests and other runs of ours that the methods' notes cite mostly used earlier builds of the programs."], "on r²SCAN": ["Aligned by the mean electrostatic potential, HSE06's valence-band top lies 0.62 eV below r²SCAN's, and its conduction-band bottom 0.05 eV above r²SCAN's, whose gap is 4.67 eV with the supercell's settings. Unless it is said below, a deep level stays put while those edges move, so its depth changes by that edge's shift.", "With r²SCAN, VASP also relaxed the states that are stable or nearly so in a larger supercell, of 128 atoms whose images lie 11.9 Å apart, and corrected them likewise. That changed their energies by +0.06 eV at +2, +0.04 eV at +1, +0.03 eV at +1 with the hole trapped, 0.00 eV at 0, +0.01 eV at −1 and +0.40 eV at −2. The results include those changes, while the structures and the relaxation that follows a capture are the first cell's. Any other charge takes the change of the nearest one that was repeated without a trapped carrier. Counting from the valence-band top, the first cell alone gave (+2/+1) at 0.31 eV; (+1/0) at 1.07 eV; (0/−1) at 5.28 eV. Not all of that is settled.", "At a charge of 0, it has 4 N at 1.62 to 1.75 Å, where Al had 4 N at 1.87 to 1.92 Å. At a charge of −1, with one unpaired electron and 45% of the atoms' spin on one B, it has 3 N at 1.53 to 1.62 Å, where Al had 4 N at 1.87 to 1.92 Å (of which 1 N is now 2.97 Å away), and lies 0.8 Å off the site. At a charge of +1, with one unpaired electron and 69% of the atoms' spin on one N, it has 3 N at 1.50 to 1.58 Å, where Al had 4 N at 1.87 to 1.92 Å (of which 1 N is now 2.71 Å away), and lies 0.5 Å off the site. At a charge of +2, it has 4 N at 1.57 to 1.64 Å, where Al had 4 N at 1.87 to 1.92 Å, and lies 0.3 Å off the site, and 2 N atoms have moved 0.7 Å towards the defect's site, and two N have formed a bond of 1.58 Å.", "These energies put the crystal 84 meV per atom above its competing phases of other formulas, so it is taken as level with them, which narrows the chemical potentials' range or fixes them.", "The following capture's numbers are only for information, and aren't settled, since the energy of one of its two charges isn't. At a charge of +1 the defect can capture an electron from the conduction-band bottom, which frees 4.32 eV. The atoms then move, by 3.1 amu^½ Å in mass-weighted distance, and give 1.20 eV to phonons, so the emission peaks at 3.12 eV. Of that relaxation, 0.22 eV is the correction for the cell's size, mostly for the ions' polarisation beyond it. The motion and its forces are only those within the cell. By the forces that set off that motion, the phonons' mean energy is 62 meV, and so the Huang–Rhys factor is 19. That makes the band 0.64 eV wide at half its height in the cold, and 0.70 eV at 300 K. The two states' parabolas cross 2.0 eV up, which is the classical barrier to capture without light. Any error in HSE06's gap passes into these energies.", "At a charge of +1, but for the move of the valence-band top to HSE06's, holes are bound hardly more deeply than in the perfect crystal, if at all, and may lie on the host. So that charge isn't counted. Whether a charge more positive than 0 is stable isn't known, since that turns on an energy that this method can't give.", "These numbers aren't settled, and are only for information. With the Fermi level at the valence-band top, the formation energy came out at 0.80 eV at a charge of +2 and 1.09 eV at +1. Counted from the valence-band top, the runs put the level (+2/+1) at 0.29 eV and the level (+1/0) at 1.03 eV.", "N₂ is taken as no richer than at 1000 K and 1 bar, and all else is at 0 K. No growth is in equilibrium with so unstable a crystal. ", "The level (0/−1) lies so near the conduction-band bottom that the charge −1 may not be stable. HSE06 often makes so wide a gap too narrow, by a few tenths of an eV or, in the widest, by over 2 eV, so levels may lie further from one edge or both than is given, and one just inside the true gap may be missed. The edges' error also passes into the formation energies of charged states, and of those with a shallow or localised carrier.", "The chemical potentials rest on energies at 0 K in r²SCAN, by our DFT code, of the elements, the host and any competing phases, each relaxed within its symmetry and searched for lower magnetic states in small cells. Those phases were picked from lists of known and predicted crystals by earlier calculations and learned potentials' estimates, so one may have been missed. Unmeasured cells that seem to be only the host with a little of the guest weren't counted.", "The formation energy depends only on the difference between the two chemical potentials, and other pairs may give the same."], "on HSE06": ["Our DFT code then relaxed the perfect cell and six of the defect's structures in HSE06, on the same lattice. The perfect cell's atoms moved by up to 0.01 Å, which gained 0.01 eV, and the defect's structures were given the same moves beforehand. The valence-band top and the gap of 5.35 eV are HSE06's by our DFT code for the crystal's own cell, whose atoms were relaxed likewise, but on a k-mesh and with its symmetry kept. That hardly changed the gap.", "The study in r²SCAN has these doubts. At a charge of +1, but for the move of the valence-band top to HSE06's, holes are bound hardly more deeply than in the perfect crystal, if at all, and may lie on the host. So that charge isn't counted. Whether a charge more positive than 0 is stable isn't known, since that turns on an energy that this method can't give. The hybrid started only from its structures, so a level beside a charge of +1 isn't settled here either.", "At each structure's end our DFT code searched for a lower electronic state, with the net spin free. The atoms were held in that search, so it can miss a state that is lower only once they have moved. For the states that count it found none more than 0.03 eV lower.", "With r²SCAN, VASP also relaxed the states that are stable or nearly so in a larger supercell, of 128 atoms whose images lie 11.9 Å apart, and corrected them likewise. That changed their energies by +0.06 eV at +2, +0.04 eV at +1, 0.00 eV at 0, +0.01 eV at −1 and +0.40 eV at −2. HSE06 wasn't run in that cell, and its energies at those charges are given the same changes. Any other charge takes the change of the nearest one that was repeated without a trapped carrier. Where its own hole is spread and not trapped, that state takes the change of the one without it.", "As the Fermi level rises through the gap, the defect's charge seems to go from +2 to +1, then 0, then −1. (+2/+1) isn't settled, and came out 0.37 eV above the valence-band top and 4.97 eV below the conduction-band bottom. (+1/0) isn't settled, and came out 0.89 eV above the valence-band top and 4.46 eV below the conduction-band bottom. (0/−1) lies 5.34 eV above the valence-band top and 0.01 eV below the conduction-band bottom.", "Counting from the valence-band top, the study from r²SCAN's energies, in the same gap, has (+2/+1) at 0.29 eV; (+1/0) at 1.03 eV; (0/−1) at 5.28 eV. Not all of that study's levels are settled.", "At a charge of 0, it has 4 N at 1.62 to 1.75 Å, where Al had 4 N at 1.87 to 1.92 Å. At a charge of +1, with one unpaired electron and 68% of the atoms' spin on one N, it has 3 N at 1.50 to 1.58 Å, where Al had 4 N at 1.87 to 1.92 Å (of which 1 N is now 2.72 Å away), and lies 0.5 Å off the site. At a charge of −1, with one unpaired electron, it has 3 N at 1.53 to 1.62 Å, where Al had 4 N at 1.87 to 1.92 Å (of which 1 N is now 2.97 Å away), and lies 0.7 Å off the site. At a charge of +2, it has 4 N at 1.57 to 1.64 Å, where Al had 4 N at 1.87 to 1.92 Å, and lies 0.3 Å off the site, and 2 N atoms have moved 0.7 Å towards the defect's site, and two N have formed a bond of 1.59 Å.", "The defect's own relaxation in HSE06 gained 0.01 eV at +2, 0.01 eV at +1, 0.00 eV at 0, 0.01 eV at −1 and 0.01 eV at −2.", "The following capture's numbers are only for information, and aren't settled, since its level isn't. At a charge of +1 the defect can capture an electron from the conduction-band bottom, which frees 4.46 eV. The atoms then move, by 3.1 amu^½ Å in mass-weighted distance, and give 1.16 eV to phonons, so the emission peaks at 3.29 eV. Of that relaxation, 0.22 eV is the correction for the cell's size, mostly for the ions' polarisation beyond it. The motion and its forces are only those within the cell. By the forces that set off that motion, the phonons' mean energy is 61 meV, and so the Huang–Rhys factor is 19. That makes the band 0.63 eV wide at half its height in the cold, and 0.69 eV at 300 K. The two states' parabolas cross 2.3 eV up, which is the classical barrier to capture without light. Any error in HSE06's gap passes into these energies.", "The level (0/−1) lies so near the conduction-band bottom that the charge −1 may not be stable. HSE06 often makes so wide a gap too narrow, by a few tenths of an eV or, in the widest, by over 2 eV, so levels may lie further from one edge or both than is given, and one just inside the true gap may be missed.", "The search can miss holes that are trapped on separate anions, and the hybrid was given a further start for them only where its notes say so, on one choice of atoms. So a state with several holes may lie lower than any here, by some tenths of an eV or more, which would move or add levels on the valence band's side."], "on DD-RSH-CAM": ["Our DFT code then relaxed the perfect cell and six of the defect's structures in DD-RSH-CAM, on the same lattice. The perfect cell's atoms moved by up to 0.01 Å, which gained 0.01 eV, and the defect's structures were given the same moves beforehand. The valence-band top and the gap of 6.00 eV are DD-RSH-CAM's by our DFT code for the crystal's own cell, whose atoms were relaxed likewise, but on a k-mesh and with its symmetry kept. That hardly changed the gap. DD-RSH-CAM's share of exact exchange falls from 100% at short range to 22% at long range, which is the inverse of the crystal's electronic permittivity, and is half way between at 0.3 Å.", "The study in r²SCAN has these doubts. At a charge of +1, but for the move of the valence-band top to HSE06's, holes are bound hardly more deeply than in the perfect crystal, if at all, and may lie on the host. So that charge isn't counted. Whether a charge more positive than 0 is stable isn't known, since that turns on an energy that this method can't give. The hybrid started only from its structures, so a level beside a charge of +1 isn't settled here either.", "At each structure's end our DFT code searched for a lower electronic state, with the net spin free. The atoms were held in that search, so it can miss a state that is lower only once they have moved. For the states that count it found none more than 0.03 eV lower.", "With r²SCAN, VASP also relaxed the states that are stable or nearly so in a larger supercell, of 128 atoms whose images lie 11.9 Å apart, and corrected them likewise. That changed their energies by +0.06 eV at +2, +0.04 eV at +1, 0.00 eV at 0, +0.01 eV at −1 and +0.40 eV at −2. DD-RSH-CAM wasn't run in that cell, and its energies at those charges are given the same changes. Any other charge takes the change of the nearest one that was repeated without a trapped carrier. Where its own hole is spread and not trapped, that state takes the change of the one without it.", "As the Fermi level rises through the gap, the defect's charge seems to go from +2 to +1, then 0, then −1. (+2/+1) isn't settled, and came out 0.55 eV above the valence-band top and 5.46 eV below the conduction-band bottom. (+1/0) isn't settled, and came out 1.65 eV above the valence-band top and 4.36 eV below the conduction-band bottom. (0/−1) lies 5.84 eV above the valence-band top and 0.16 eV below the conduction-band bottom.", "Counting from the valence-band top, the study from r²SCAN's energies, in HSE06's gap of 5.3 eV, has (+2/+1) at 0.29 eV; (+1/0) at 1.03 eV; (0/−1) at 5.28 eV. That puts (+2/+1) 5.06 eV, (+1/0) 4.32 eV and (0/−1) 0.06 eV below HSE06's conduction-band bottom. Not all of that study's levels are settled.", "At a charge of 0, it has 4 N at 1.62 to 1.76 Å, where Al had 4 N at 1.87 to 1.93 Å. At a charge of +1, with one unpaired electron and 71% of the atoms' spin on one N, it has 3 N at 1.50 to 1.58 Å, where Al had 4 N at 1.87 to 1.93 Å (of which 1 N is now 2.74 Å away), and lies 0.5 Å off the site. At a charge of −1, with one unpaired electron, it has 3 N at 1.53 to 1.63 Å, where Al had 4 N at 1.87 to 1.93 Å (of which 1 N is now 2.99 Å away), and lies 0.8 Å off the site. At a charge of +2, it has 4 N at 1.57 to 1.63 Å, where Al had 4 N at 1.87 to 1.93 Å, and lies 0.3 Å off the site, and two N have formed a bond of 1.59 Å.", "The defect's own relaxation in DD-RSH-CAM gained 0.01 eV at +2, 0.01 eV at +1, 0.01 eV at 0, 0.01 eV at −1 and 0.02 eV at −2.", "The following capture's numbers are only for information, and aren't settled, since its level isn't. At a charge of +1 the defect can capture an electron from the conduction-band bottom, which frees 4.36 eV. The atoms then move, by 3.2 amu^½ Å in mass-weighted distance, and give 1.14 eV to phonons, so the emission peaks at 3.22 eV. Of that relaxation, 0.23 eV is the correction for the cell's size, mostly for the ions' polarisation beyond it. The motion and its forces are only those within the cell. By the forces that set off that motion, the phonons' mean energy is 66 meV, and so the Huang–Rhys factor is 17. That makes the band 0.64 eV wide at half its height in the cold, and 0.70 eV at 300 K. The two states' parabolas cross 2.3 eV up, which is the classical barrier to capture without light. Any error in DD-RSH-CAM's gap passes into these energies.", "The search can miss holes that are trapped on separate anions, and the hybrid was given a further start for them only where its notes say so, on one choice of atoms. So a state with several holes may lie lower than any here, by some tenths of an eV or more, which would move or add levels on the valence band's side."]}, "run_times": ["HSE06 single point, with a search for lower states, in our DFT code, 2 runs (64 atoms): 69 to 248 s each on 8 vCPUs (AMD EPYC, Intel Xeon).", "HSE06 relaxation, with a search for lower states, in our DFT code, 7 runs (64 atoms): 148 to 559 s each on 8 vCPUs (AMD EPYC, Intel Xeon).", "HSE06 band edges of the host in our DFT code (16 atoms): 15 s on 16 vCPUs (AMD EPYC).", "HSE06 relaxation of the host's own cell in our DFT code (16 atoms): 73 s on 8 vCPUs (Intel Xeon).", "HSE06 band edges of the host in our DFT code (16 atoms): 43 s on 8 vCPUs (AMD EPYC).", "DD-RSH-CAM single point, with a search for lower states, in our DFT code, 2 runs (64 atoms): 209 to 368 s each on 8 vCPUs (AMD EPYC, Intel Xeon).", "DD-RSH-CAM relaxation, with a search for lower states, in our DFT code, 7 runs (64 atoms): 270 to 1,056 s each on 8 vCPUs (AMD EPYC, Intel Xeon).", "DD-RSH-CAM band edges of the host in our DFT code (16 atoms): 23 s on 16 vCPUs (AMD EPYC).", "DD-RSH-CAM relaxation of the host's own cell in our DFT code (16 atoms): 127 s on 8 vCPUs (Intel Xeon).", "DD-RSH-CAM band edges of the host in our DFT code (16 atoms): 192 s on 8 vCPUs (Intel Xeon).", "HSE06 single point of a reference in our DFT code, 2 runs (1 to 12 atoms): 12 to 19 s each on 8 vCPUs (AMD EPYC).", "r²SCAN single point, with a search for lower states, in our DFT code, 5 runs (64 atoms): 47 to 147 s each on 8 vCPUs (Intel Xeon).", "r²SCAN single point of a reference in our DFT code, 2 runs (1 to 12 atoms): 3 s each on 8 vCPUs (AMD EPYC).", "G₀W₀ of the host in our DFT code (16 atoms): 19 s on 16 vCPUs (AMD EPYC).", "G₀W₀ of a doped supercell in our DFT code, 2 runs (64 atoms): 28 to 59 s each on 16 vCPUs (Intel Xeon)."]}